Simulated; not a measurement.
{"formula": "Sr2Ag3Zn4Sn", "space_group": "P-4m2", "property": "relaxed structure and formation energy", "method": {"name": "r²SCAN", "program": "dft", "known_error": "On alloys and other crystals with few anions or none in our tests, it missed measured formation enthalpies by 0.05 eV per atom and volumes by 1.5% on average. Its competing phases and elements may have used any of our builds. Put on one zero, their energies agreed within 0.13 meV per atom in nine of ten, but about one magnetic run in fifty ended in another state."}, "notes": ["A learned potential took the relaxation's first steps, and DFT finished it. No distortion of lower symmetry was looked for, except any that an order of spins or orbitals brings, so the crystal may be unstable against one.", "The values with spin–orbit coupling rest on a further run, with no atom moved. All the others leave it out.", "The hull is built from a list of measured and predicted phases of these elements, in the same method. Most of those were relaxed by a learned potential and then loosely by DFT, which in a few left the potential's cell as it was.", "In our tests the cohesive energies of 22 transition metals missed by 0.4 eV per atom on average, and a compound carries its elements' errors in proportion.", "The states at the Fermi level are averaged over about 0.1 eV.", "A label such as Ag1 counts that element's sites, in the structure's order.", "The formation energy is relative to fcc Sr (ferromagnetic in r²SCAN, unlike the real metal; the moments lower that metal by about 8 meV per Sr atom), fcc Ag, hcp Zn and grey Sn.", "Our list of phases has no other structure of this formula, so none was compared.", "r²SCAN puts grey tin, the reference for Sn, about 0.1 eV per atom too far below white tin, the metal (against the real difference in Mehl et al., arXiv:2010.07168). So a metal's formation energy can be about 0.1 eV too high for each Sn atom, as our fit to measured intermetallics also finds, with a wide scatter. That changes its energy above the hull only where elemental Sn is a competing phase."], "structure": {"cell": {"a": 4.46, "c": 11.126}, "sites": [["Sr", "2g", 0, 0.5, 0.2538], ["Ag", "1a", 0, 0, 0], ["Ag", "2g", 0, 0.5, 0.6254], ["Zn", "1c", 0.5, 0.5, 0.5], ["Zn", "1d", 0, 0, 0.5], ["Zn", "2g", 0, 0.5, 0.8579], ["Sn", "1b", 0.5, 0.5, 0]], "relaxed_in": "r²SCAN", "before_relaxation": {"source": "a calculated one from the Alexandria database", "space_group": "P-4m2", "cell": {"a": 4.447, "c": 11.535}, "sites": [["Sr", "2g", 0, 0.5, 0.2568], ["Ag", "1a", 0, 0, 0], ["Ag", "2g", 0, 0.5, 0.6287], ["Zn", "1c", 0.5, 0.5, 0.5], ["Zn", "1d", 0, 0, 0.5], ["Zn", "2g", 0, 0.5, 0.8549], ["Sn", "1b", 0.5, 0.5, 0]]}}, "values": {"formation_energy_eV_per_atom": -0.256, "energy_above_hull_meV_per_atom": 80, "cohesive_energy_eV_per_atom": 2.39, "band_gap_eV": 0.0, "states_at_fermi_level_per_eV_per_atom": 0.51, "unenhanced_sommerfeld_coefficient_mJ_per_K2_per_mol_of_atoms": 1.19, "density_g_per_cm3": 6.6, "volume_Å3_per_atom": 22.13, "magnetic_order": "none", "formation_energy_with_spin_orbit_eV_per_atom": -0.256, "band_gap_with_spin_orbit_eV": 0.0, "states_at_fermi_level_with_spin_orbit_per_eV_per_atom": 0.51, "dimensions_of_bonding": 3, "is_polar": false, "nearest_neighbours_Å": {"Ag–Zn": 2.59, "Zn–Sn": 2.73, "Sr–Zn": 3.39}, "neighbours": {"Sr": "8 Zn (4 at 3.39 and 4 at 3.53 Å), 6 Ag (4 at 3.43 and 2 at 3.60 Å) and 2 Sn at 3.60 Å", "Ag1": "4 Zn at 2.73 Å, 4 Sn at 3.15 Å and 4 Sr at 3.60 Å [distorted cuboctahedron]", "Ag2": "5 Zn (1 at 2.59 and 4 at 2.63 Å) and 4 Sr at 3.43 Å", "Zn1 and Zn2": "4 Ag at 2.63 Å, 4 Zn at 3.15 Å and 4 Sr at 3.53 Å", "Zn3": "3 Ag (1 at 2.59 and 2 at 2.73 Å), 2 Sn at 2.73 Å and 4 Sr at 3.39 Å", "Sn": "4 Zn at 2.73 Å, 4 Ag at 3.15 Å and 4 Sr at 3.60 Å [distorted cuboctahedron]"}, "lowest_mixture_of_other_formulas": [{"formula": "Sr2Ag6Zn3", "space_group": "R-3c", "share_of_atoms": 0.321, "formation_energy_eV_per_atom": -0.226, "structure_is_by_analogy": true}, {"formula": "SrZnSn", "space_group": "P6_3/mmc", "share_of_atoms": 0.3, "formation_energy_eV_per_atom": -0.62, "structure_is_from": "the Materials Project"}, {"formula": "Sr4Zn51", "space_group": "R-3", "share_of_atoms": 0.229, "formation_energy_eV_per_atom": -0.219, "structure_is_from": "the Materials Project"}, {"formula": "SrAg5", "space_group": "P6/mmm", "share_of_atoms": 0.15, "formation_energy_eV_per_atom": -0.181, "structure_is_from": "the Materials Project"}], "energy_above_that_mixture_meV_per_atom": 80}, "notes_on_the_results": {"notes": ["No lower state came from starting with parallel spins."]}, "run_times": {"relaxation_and_ground_state": ["The learned potential PET-MAD, first guess at the structure, which DFT may not use (10 atoms): 14 s on 4 vCPUs (AMD EPYC).", "r²SCAN single point, 5 runs (10 atoms): from 12 s (144 k-points, light settings) to 32 s (50 k-points, spin-polarised) on 4 vCPUs (AMD EPYC), summing to 1.7 min.", "r²SCAN relaxation (10 atoms, 196 k-points, 4 steps): 10 s on 16 vCPUs (AMD EPYC).", "r²SCAN single point with band energies (10 atoms, 196 k-points, bands at 121 k-points): 19 s on 16 vCPUs (AMD EPYC).", "r²SCAN single point with density of states (10 atoms, 147 k-points, 1,176-point k-mesh for the density of states): 14 s on 16 vCPUs (AMD EPYC).", "r²SCAN+SOC single point with density of states (10 atoms, 147 k-points, 1,176-point k-mesh for the density of states): 54 s on 16 vCPUs (AMD EPYC).", "Together these used 34 vCPU-minutes."]}}